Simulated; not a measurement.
{"formula": "Ni(O2)2(SO4)2", "space_group": "P-1", "property": "relaxed structure and formation energy", "method": {"name": "r²SCAN+rVV10", "program": "dft", "known_error": "On crystals of molecules or chains in our tests, it missed measured formation enthalpies by 0.07 eV per atom and volumes by 3% on average. Its competing phases and elements may have used any of our builds. Put on one zero, their energies agreed within 0.13 meV per atom in nine of ten, but about one magnetic run in fifty ended in another state."}, "notes": ["The hull is built from a list of measured and predicted phases of these elements, in the same method. Most of those were relaxed by a learned potential and then loosely by DFT, which in a few left the potential's cell as it was.", "In our tests the cohesive energies of 22 transition metals missed by 0.4 eV per atom on average, and a compound carries its elements' errors in proportion.", "A label such as O1 counts that element's sites, in the structure's order.", "r²SCAN+rVV10 can give a metal moments that are too large, or that the real one lacks, and can choose the wrong order."], "caution": "Some of these results are doubtful; see the notes after them.", "structure": {"cell": {"a": 4.406, "b": 5.669, "c": 7.889, "alpha": 92.15, "beta": 95.23, "gamma": 96.98}, "sites": [["Ni", "1a", 0, 0, 0], ["S", "2i", 0.6079, 0.2403, 0.8684], ["O", "2i", 0.3302, 0.5635, 0.2355], ["O", "2i", 0.2115, 0.7387, 0.9565], ["O", "2i", 0.2875, 0.9918, 0.1931], ["O", "2i", 0.27, 0.2098, 0.8852], ["O", "2i", 0.117, 0.7685, 0.5702], ["O", "2i", 0.1305, 0.26, 0.5097]], "relaxed_in": "r²SCAN+rVV10", "before_relaxation": {"source": "a calculated one from the Alexandria database", "space_group": "P-1", "cell": {"a": 4.826, "b": 6.204, "c": 7.534, "alpha": 104.8, "beta": 93.76, "gamma": 96.54}, "sites": [["Ni", "1a", 0, 0, 0], ["S", "2i", 0.4039, 0.1141, 0.8052], ["O", "2i", 0.0969, 0.5743, 0.2818], ["O", "2i", 0.2298, 0.8892, 0.7637], ["O", "2i", 0.2903, 0.8951, 0.1688], ["O", "2i", 0.3005, 0.2536, 0.9735], ["O", "2i", 0.3057, 0.5599, 0.3714], ["O", "2i", 0.3608, 0.2062, 0.6405]]}}, "values": {"formation_energy_eV_per_atom": -0.86, "energy_above_hull_meV_per_atom": 80, "cohesive_energy_eV_per_atom": 3.88, "band_gap_eV": 0.0, "states_at_fermi_level_per_eV_per_atom": 0.48, "unenhanced_sommerfeld_coefficient_mJ_per_K2_per_mol_of_atoms": 1.13, "density_g_per_cm3": 2.69, "volume_Å3_per_atom": 12.97, "magnetic_order": "antiferromagnetic", "kind_of_order_is_decided_in_this_method": true, "net_moment_μB_per_formula_unit": 0.0, "dimensions_of_bonding": 1, "is_polar": false, "nearest_neighbours_Å": {"O–O": 1.2, "S–O": 1.42, "Ni–O": 1.88}, "neighbours": {"Ni": "6 O (2 at 1.88, 2 at 1.89 and 2 at 1.90 Å) [NiO₆ octahedron, angles 74 to 106°]", "S": "4 O (1 at 1.42, 1 at 1.50 and 2 at 1.52 Å)", "O1": "1 S at 1.42 Å", "O2, O3 and O4": "1 S at 1.50 to 1.52 Å and 1 Ni at 1.88 to 1.90 Å (S–O–Ni 94 to 135°)", "O5 and O6": "1 O at 1.20 Å"}, "lowest_mixture_of_other_formulas": [{"formula": "NiS2O7", "space_group": "P2_1", "share_of_atoms": 0.667, "formation_energy_eV_per_atom": -1.376, "structure_is_from": "our own calculations"}, {"formula": "O2", "space_group": "C2/m", "share_of_atoms": 0.333, "formation_energy_eV_per_atom": -0.068, "structure_is_from": "the Materials Project"}], "energy_above_that_mixture_meV_per_atom": 80}, "notes_on_the_results": {"notes": ["DFT reaches this structure both by itself and after a learned potential has taken the relaxation's first steps. No distortion of lower symmetry was looked for, except any that an order of spins or orbitals brings, so the crystal may be unstable against one.", "The states at the Fermi level are averaged over about 0.1 eV. Its bands overlap so little that this average may be what gives it most of them, so they and the Sommerfeld coefficient are only rough.", "The crystal's relaxation moved far from the starting structure.", "Through its 6 O, Ni shares edges with 2 S, and corners with 2 S. Through its 4 O, S shares an edge with 1 Ni, and a corner with 1 Ni.", "The strongest bonds, judged by their lengths, form chains and separate O₂ groups, and the shortest contact between those is O–O at 2.84 Å. That joins two of one kind of part, and not parts of different kinds.", "The formation energy is relative to ferromagnetic fcc Ni, orthorhombic S₈ and O₂ molecules.", "Any gap is under 0.05 eV, as the valence and conduction bands touch or nearly do. They are at most 0.04 eV apart. The crystal's O₂ or O₃ groups have unpaired electrons, which r²SCAN+rVV10 spreads into a band. The superoxides of K, Rb and Cs are really insulators (Kováčik et al., 2012, arXiv:1206.1423), and this crystal may well be one too."]}, "run_times": {"relaxation_and_ground_state": ["The learned potential PET-OMat, first guess at the structure, which DFT may not use (15 atoms): 9 s on 4 vCPUs (Intel Xeon).", "r²SCAN+rVV10 single point, 28 runs: from 6 s (15 atoms, 45 k-points, spin-polarised) to 43 s (60 atoms, 40 k-points, spin-polarised, light settings) on 16 vCPUs (AMD EPYC), summing to 8.3 min.", "r²SCAN+rVV10 relaxation, unconverged, 2 runs (spin-polarised): 1.8 min (15 atoms, 96 k-points, 31 steps) and 2.7 min (30 atoms, 48 k-points, 30 steps) on 16 vCPUs (AMD EPYC).", "r²SCAN+rVV10 relaxation, 16 runs (spin-polarised): from 18 s (15 atoms, 96 k-points, 2 steps) to 3.3 min (15 atoms, 225 k-points, 25 steps) on 16 vCPUs (AMD EPYC), summing to 19 min.", "r²SCAN+rVV10 single point, 2 runs (30 atoms, 80 k-points, spin-polarised, light settings): 37 s to 4.9 min each on 16 vCPUs (AMD EPYC).", "r²SCAN+rVV10 single point with band energies (30 atoms, 252 k-points, bands at 324 k-points, spin-polarised): 2.0 min on 16 vCPUs (AMD EPYC).", "Together these used 11 vCPU-hours."]}}